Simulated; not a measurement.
{"formula": "ZrTaRu2", "space_group": "Fm-3m", "property": "relaxed structure and formation energy", "method": {"name": "r²SCAN", "program": "dft", "known_error": "On alloys and other crystals with few anions or none in our tests, it missed measured formation enthalpies by 0.05 eV per atom and volumes by 1.5% on average. Its competing phases and elements may have used any of our builds. Put on one zero, their energies agreed within 0.13 meV per atom in nine of ten, but about one magnetic run in fifty ended in another state."}, "notes": ["A learned potential took the relaxation's first steps, and DFT finished it. No distortion of lower symmetry was looked for, except any that an order of spins or orbitals brings, so the crystal may be unstable against one.", "The values with spin–orbit coupling rest on a further run, with no atom moved and the spins started along c. All the others leave it out.", "The hull is built from a list of measured and predicted phases of these elements, in the same method. Most of those were relaxed by a learned potential and then loosely by DFT, which in a few left the potential's cell as it was.", "In our tests the cohesive energies of 22 transition metals missed by 0.4 eV per atom on average, and a compound carries its elements' errors in proportion.", "The states at the Fermi level are averaged over about 0.1 eV.", "The formation energy is relative to ω-Zr (lower in r²SCAN than its usual form), bcc Ta and hcp Ru.", "Our list of phases has no other structure of this formula, so none was compared."], "caution": "Some of these results are doubtful; see the notes after them.", "values": {"formation_energy_eV_per_atom": -0.518, "energy_above_hull_meV_per_atom": 57, "cohesive_energy_eV_per_atom": 7.08, "band_gap_eV": 0.0, "states_at_fermi_level_per_eV_per_atom": 0.74, "unenhanced_sommerfeld_coefficient_mJ_per_K2_per_mol_of_atoms": 1.74, "density_g_per_cm3": 11.98, "volume_Å3_per_atom": 16.44, "magnetic_order": "ferromagnetic", "kind_of_order_is_decided_in_this_method": false, "net_moment_μB_per_formula_unit": 0.33, "formation_energy_with_spin_orbit_eV_per_atom": -0.523, "band_gap_with_spin_orbit_eV": 0.0, "states_at_fermi_level_with_spin_orbit_per_eV_per_atom": 0.73, "dimensions_of_bonding": 3, "is_polar": false, "nearest_neighbours_Å": {"Ta–Ru": 2.77, "Zr–Ru": 2.77}, "neighbours": {"Zr": "8 Ru at 2.77 Å and 6 Ta at 3.20 Å", "Ta": "8 Ru at 2.77 Å and 6 Zr at 3.20 Å", "Ru": "4 Ta at 2.77 Å, 4 Zr at 2.77 Å and 6 Ru at 3.20 Å"}, "lowest_mixture_of_other_formulas": [{"formula": "TaRu", "space_group": "P2/m", "share_of_atoms": 0.5, "formation_energy_eV_per_atom": -0.429, "structure_is_from": "our own calculations"}, {"formula": "ZrRu", "space_group": "Pm-3m", "share_of_atoms": 0.5, "formation_energy_eV_per_atom": -0.72, "structure_is_from": "the Materials Project"}], "energy_above_that_mixture_meV_per_atom": 57}, "structure": {"cell": {"a": 6.407}, "sites": [["Zr", "4a", 0, 0, 0], ["Ta", "4b", 0.5, 0.5, 0.5], ["Ru", "8c", 0.25, 0.25, 0.25]], "relaxed_in": "r²SCAN", "before_relaxation": {"source": "a calculated one from the Alexandria database", "space_group": "Fm-3m", "cell": {"a": 6.449}, "sites": [["Zr", "4a", 0, 0, 0], ["Ta", "4b", 0.5, 0.5, 0.5], ["Ru", "8c", 0.25, 0.25, 0.25]]}}, "notes_on_the_results": {"notes": ["The relaxed crystal is itself among the listed phases, one built by analogy with a form of ZrTaTc₂.", "The magnetic order is undecided, since the lowest states are too close to rank with confidence. DFT often gives a metal weak moments that the real one lacks, so this one's may not be real."]}, "run_times": {"relaxation_and_ground_state": ["The learned potential PET-MAD, first guess at the structure, which DFT may not use (4 atoms): 11 s on 4 vCPUs (AMD EPYC).", "r²SCAN single point, 9 runs: from 5 s (4 atoms, 5×5×5 k-mesh, spin-polarised) to 65 s (8 atoms, 432 k-points, spin-polarised, light settings) on 4 vCPUs (Intel Xeon), summing to 3.8 min.", "r²SCAN relaxation, 3 runs (4 atoms): from 10 s (8×8×8 k-mesh, spin-polarised, 4 steps) to 25 s (8×8×8 k-mesh, spin-polarised, 5 steps) on 4 vCPUs (Intel Xeon), summing to 57 s.", "r²SCAN relaxation (4 atoms, 15×15×15 k-mesh, spin-polarised, 4 steps): 14 s on 16 vCPUs (Intel Xeon).", "r²SCAN single point with band energies (4 atoms, 15×15×15 k-mesh, bands at 132 k-points, spin-polarised): 38 s on 4 vCPUs (Intel Xeon).", "r²SCAN single point with density of states (4 atoms, 13×13×13 k-mesh, spin-polarised): 26 s on 4 vCPUs (Intel Xeon).", "r²SCAN+SOC single point with density of states (4 atoms, 13×13×13 k-mesh): 32 s on 16 vCPUs (Intel Xeon).", "Together these used 36 vCPU-minutes."]}}